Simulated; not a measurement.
{"material": "HgTe", "space_group": "Fm-3m (225)", "method": "Plane-wave PAW DFT in our DFT code, on a perfect, fully ordered crystal, which may really be disordered, or stable only at another pressure or temperature. The main method, r²SCAN, relaxed it at 0 K within its space group, and searched its primitive cell for a lower electronic or magnetic state. Its Fermi surface is in r²SCAN, PBEsol, LAK (the meta-GGA of Lebeda, Aschebrock and Kümmel), HSE06 and r²SCAN with spin–orbit coupling, all from that structure and any moments, with no further search. Spin–orbit coupling is left out unless it's named. The interpolated bands were cut into sheets at a row of energies, for a thermal mean at 295 K, and Chambers's formula was summed over the electrons' semiclassical orbits on them, without magnetic breakdown. Except in any section on phonons, the scattering isn't calculated. Every state is assumed to have either the same mean free path λ or the same relaxation time, whose size then cancels from the weak-field Hall coefficient.", "definitions": "The Hall tensor R is that of E = (R B) × J, and is negative for electrons. Its mean is a third of its trace. The Hall density is 1/|eR|, from that mean, and counts the carriers only for a single round pocket. ρλ is the resistivity times an equal path, and its mean is that of the mean conductivity. The Hall mobility is the size of the mean R over the mean resistivity, so in an anisotropic metal it mixes directions. It's left out where the anisotropy is extreme, or puts it above the mobility for every choice of axes. The ballistic conductance is per area of the named plane. x lies along a, y in the plane of a and b, and z at right angles to both.", "tests": "Our tests, as shares of a Hall tensor's largest component (or of 0.5e-10 m³/C, if that is more), for assumed scattering: in the main method, finer meshes and sheets moved about 4,000 metals' tensors at 0 K by a median 0.3%, about one in 100 by over 10%, and the worst by 56%. Our own sum over the triangles stands in for the orbits where the usual sheets failed, where ρλ differs over tenfold between directions, or where the tensors at 0 and 295 K lie very far apart. In PBEsol, VASP with BoltzTraP2 repeated 131 cells of up to 8 atoms within a median 2.5% for equal paths and 5% for equal times, though a tenth were over about 20% off, and the worst 73%. The finer settings moved the mean transverse magnetoresistance at 100 T nm by a median 0.3% of itself and up to 20%, where it's over 0.001%. HSE06's k-mesh is twice as coarse as the others', and neither it nor the phonons' meshes were tested.", "lab_check": "Our Hall coefficients missed their lab check, which was fixed beforehand for equal paths. In 15 nonmagnetic compounds at room temperature, two of them silicides and none an aluminide, the main method's differed from the measured ones by a median 59%, with one sign wrong, and 5 of 14 elements' signs were wrong too. For equal times the compounds' differed by 57%, with no sign wrong. With the phonons' own scattering they differed by 39%, with no sign wrong, in the 14 that gave a value. Most of the measurements are of films or were read off figures, and three doubtful ones were left out. Other studies of three of our worst misses, which we looked for only afterwards, differ from those used by up to tenfold and lie nearer to ours, so these figures may overstate our errors up to twofold.", "series": ["Crystals in Fm-3m with 1 Te and 1 X in the primitive cell: Hall coefficients"], "doubts": ["Dispersion may matter to its structure, and was left out, so any weakly bound layers or chains may lie too far apart.", "Some of these results are doubtful; see the notes after them."], "with_the_phonons'_scattering": {"method": "The linearised Boltzmann equation was solved at 295 K, at each functional's own 0 K lattice and without spin–orbit coupling, with harmonic phonons and their couplings from density-functional perturbation theory. It leaves out thermal expansion, anharmonicity, defects and all other scattering. The mean free path is ρλ over the resistivity, averaged over three axes.", "no_result": {"r²SCAN": "Its harmonic phonons have imaginary modes, of up to 6i meV, beside which the scattering has no converged value.", "PBEsol": "Its harmonic phonons have imaginary modes, of up to 3.2i meV, beside which the scattering has no converged value.", "RPBE": "Its harmonic phonons have imaginary modes, of up to 6.2i meV, beside which the scattering has no converged value."}}, "Hall_coefficient_at_295_K_for_assumed_scattering_1e-10_m3_C": {"r²SCAN": {"equal_mean_free_paths": 1.9, "equal_relaxation_times": -2.44}, "PBEsol": {"equal_mean_free_paths": 1.47, "equal_relaxation_times": -1.75}, "LAK": {"equal_mean_free_paths": 1.94, "equal_relaxation_times": -2.56}, "HSE06": {"equal_mean_free_paths": 2.48, "equal_relaxation_times": -2.95}, "r²SCAN with spin–orbit coupling": {"equal_mean_free_paths": 0.711, "equal_relaxation_times": -3.51}}, "its_mean_for_equal_paths": {"sign": "All 5 methods with a value have it positive, though they share that assumption.", "range_across_methods_1e-10_m3_C": 1.77, "as_percent_of_their_mean_size": 100.0, "equal_times_give_the_opposite_sign_in": ["r²SCAN", "PBEsol", "LAK", "HSE06", "r²SCAN with spin–orbit coupling"]}, "by_band_in_r²SCAN_for_equal_paths": {"about": "The bands near the Fermi level, upwards in energy, but for those with next to no part. Two that a screw axis sticks together on a face of the zone count as one.", "bands": [{"percent_of_the_conductivity": 6.6, "part_of_the_mean_Hall_coefficient_1e-10_m3_C": 1.05}, {"percent_of_the_conductivity": 56.8, "part_of_the_mean_Hall_coefficient_1e-10_m3_C": 2.83}, {"percent_of_the_conductivity": 36.7, "part_of_the_mean_Hall_coefficient_1e-10_m3_C": -1.98}]}, "magnetoresistance": {"about": "The rise of the resistivity in a field, in % and to no finer than 0.001, for equal paths. It depends only on the field times the path. A mean is over fields and currents along x, y and z. These values have no lab check.", "transverse_mean": {"r²SCAN": {"100 T nm": 1.1, "1000 T nm": 46.0}, "PBEsol": {"100 T nm": 1.1, "1000 T nm": 44.0}, "LAK": {"100 T nm": 1.1, "1000 T nm": 46.0}, "HSE06": {"100 T nm": 1.2, "1000 T nm": 50.0}, "r²SCAN with spin–orbit coupling": {"100 T nm": 0.76, "1000 T nm": 36.0}}, "longitudinal_mean": {"r²SCAN": {"100 T nm": 0.36, "1000 T nm": 6.0}, "PBEsol": {"100 T nm": 0.37, "1000 T nm": 6.3}, "LAK": {"100 T nm": 0.35, "1000 T nm": 5.8}, "HSE06": {"100 T nm": 0.41, "1000 T nm": 6.6}, "r²SCAN with spin–orbit coupling": {"100 T nm": 0.082, "1000 T nm": 2.9}}}, "Fermi_surface": {"r²SCAN": {"rho_lambda_1e-16_ohm_m2": 11.7, "mean_speed_1e5_m_s": 9.15, "ballistic_conductance_1e15_S_m2": {"(001)": 0.586, "(110)": 0.652, "(111)": 0.668}}, "PBEsol": {"rho_lambda_1e-16_ohm_m2": 10.9, "mean_speed_1e5_m_s": 9.31, "ballistic_conductance_1e15_S_m2": {"(001)": 0.629, "(110)": 0.701, "(111)": 0.719}}, "LAK": {"rho_lambda_1e-16_ohm_m2": 11.8, "mean_speed_1e5_m_s": 9.11, "ballistic_conductance_1e15_S_m2": {"(001)": 0.581, "(110)": 0.647, "(111)": 0.663}}, "HSE06": {"rho_lambda_1e-16_ohm_m2": 12.6, "mean_speed_1e5_m_s": 9.45, "ballistic_conductance_1e15_S_m2": {"(001)": 0.547, "(110)": 0.604, "(111)": 0.616}}, "r²SCAN with spin–orbit coupling": {"rho_lambda_1e-16_ohm_m2": 12.5, "mean_speed_1e5_m_s": 9.23, "ballistic_conductance_1e15_S_m2": {"(001)": 0.548, "(110)": 0.605, "(111)": 0.621}}}, "at_0_K": {"Hall_coefficient_1e-10_m3_C": {"r²SCAN": {"equal_mean_free_paths": 1.88, "equal_relaxation_times": -2.42}}, "largest_change_of_a_component_with_finer_meshes_and_sheets_in_r²SCAN": {"equal_mean_free_paths": {"1e-10_m3_C": 0.004, "percent_of_the_largest_component": 0.2}, "equal_relaxation_times": {"1e-10_m3_C": 0.007, "percent_of_the_largest_component": 0.3}}}, "copper_calculated_likewise": {"Hall_coefficient_at_295_K_1e-10_m3_C": {"with_the_phonons'_scattering": {"r²SCAN": -0.399, "PBEsol": -0.389, "RPBE": -0.477}, "equal_mean_free_paths": {"r²SCAN": -0.357, "PBEsol": -0.358, "LAK": -0.35, "HSE06": -0.375}, "equal_relaxation_times": {"r²SCAN": -0.452, "PBEsol": -0.453, "LAK": -0.444, "HSE06": -0.472}}, "transverse_magnetoresistance_at_100_T_nm_percent": {"r²SCAN": 0.027, "PBEsol": 0.027, "LAK": 0.027, "HSE06": 0.028}}, "structure_in_r²SCAN": {"conventional_cell": {"lengths_A": [6.0924, 6.0924, 6.0924], "angles_deg": [90.0, 90.0, 90.0]}, "primitive_vectors_A": [[0.0, 3.0462, 3.0462], [3.0462, 0.0, 3.0462], [3.0462, 3.0462, 0.0]], "fractional_sites": [["Hg", 0.0, 0.0, 0.0], ["Te", 0.5, 0.5, 0.5]]}, "notes_on_the_results": {"doubts": ["Its lattice has imaginary harmonic phonons at 295 K in r²SCAN, PBEsol and RPBE, of up to 6.2i meV. Whether the real crystal keeps this structure wasn't calculated. In r²SCAN and RPBE the program warned that its phonons hadn't converged with their meshes.", "The mean Hall coefficient's sign depends on the scattering: r²SCAN's for equal paths is the opposite of that for equal times, and so may be wrong."]}, "run_times": ["r²SCAN relaxation of the crystal, with a search for lower electronic states, in our DFT code (2 atoms): 31 s on 32 vCPUs (AMD EPYC 9755).", "r²SCAN Fermi sheets at 295 K, with their orbits in a magnetic field, in our DFT code (2 atoms): 555 s on 16 vCPUs (Intel Xeon).", "r²SCAN Fermi sheets at 0 K, with their orbits in a magnetic field, in our DFT code, 2 runs (2 atoms): 24 to 54 s each on 16 vCPUs (Intel Xeon).", "PBEsol Fermi sheets at 295 K, with their orbits in a magnetic field, in our DFT code (2 atoms): 139 s on 16 vCPUs (Intel Xeon).", "LAK Fermi sheets at 295 K, with their orbits in a magnetic field, in our DFT code (2 atoms): 246 s on 16 vCPUs (Intel Xeon).", "HSE06 Fermi sheets at 295 K, with their orbits in a magnetic field, in our DFT code (2 atoms): 173 s on 16 vCPUs (Intel Xeon).", "r²SCAN with spin–orbit coupling Fermi sheets at 295 K, with their orbits in a magnetic field, in our DFT code (2 atoms): 168 s on 16 vCPUs (AMD EPYC 9755).", "r²SCAN phonons and their Hall coefficient, in our DFT code (2 atoms): 384 s on 32 vCPUs (AMD EPYC 9755).", "PBEsol relaxation of the crystal, with a search for lower electronic states, in our DFT code (2 atoms): 29 s on 32 vCPUs (Intel Xeon).", "PBEsol phonons and their Hall coefficient, in our DFT code (2 atoms): 90 s on 32 vCPUs (AMD EPYC).", "RPBE relaxation of the crystal, with a search for lower electronic states, in our DFT code (2 atoms): 30 s on 32 vCPUs (Intel Xeon).", "RPBE phonons and their Hall coefficient, in our DFT code (2 atoms): 392 s on 32 vCPUs (AMD EPYC 9755)."]}